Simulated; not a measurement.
{"formula": "MoNi3Pd3", "space_group": "P6_3/m", "property": "orbital make-up of the electronic states", "method": {"name": "r²SCAN, with Löwdin's projections of the states", "program": "our DFT code", "known_error": "In our tests on 61 crystals, our DFT code and VASP agreed within 0.05 eV on a centre and 1 point on a share nine times in ten, but another choice of orbitals often changes a share by 10 to 60% of itself, and typically moves a centre by 0.1 eV, or by 0.3 for an early metal's d and 0.7 for a metal's p."}, "notes": ["Our DFT code projects the states on free atoms' orbitals, made orthogonal by Löwdin's method, and our own script averages over energy, so counts and shares are approximate.", "A shell's centre is the mean energy of the middle 80% of its filled states, over all its element's atoms, and its marks are the means around their 10% and 90% points. Its count includes its share of the bonds, so a formally empty shell has one too.", "Energies are from the Fermi level, and states are counted down to −12 eV, or −17 for Mo 4d. A shell may have gaps between its marks, so its centre is a mean and needn't be a level. Weight in a distant band can pull a mark far out, and the centre too.", "Densities of states are of both spins, and are converged to about 5%, except beside narrow peaks and in dips. Those at the Fermi level are averaged over about 0.1 eV, so beside a steep edge they take in its tail.", "The rest of the states lies in shells that aren't named, such as most elements' outer s, or in no orbital, as between the atoms. Most metals' empty p shells aren't projected on, so their neighbours' counts and shares take in part of that weight."], "values": {"filled_shells": {"Mo 4d": {"electrons_per_atom": 5.2, "centre_eV": -3.32, "lower_mark_eV": -5.4, "upper_mark_eV": -0.9}, "Ni 3d": {"electrons_per_atom": 8.8, "centre_eV": -1.84, "lower_mark_eV": -3.9, "upper_mark_eV": -0.6}, "Pd 4d": {"electrons_per_atom": 9.3, "centre_eV": -3.41, "lower_mark_eV": -5.3, "upper_mark_eV": -0.9}}, "states_at_the_fermi_level_per_eV_per_atom": 0.57, "mean_states_per_eV_per_atom_in_ranges_from_the_fermi_level": {"−1.5 to 0 eV": 1.62, "−0.3 to 0 eV": 0.65, "0 to 0.3 eV": 0.72, "0 to 1.5 eV": 0.81}, "shares_at_the_fermi_level_percent": {"Ni 3d": 36, "Pd 4d": 29, "Mo 4d": 20, "the rest": 15}, "states_at_the_fermi_level_per_eV_per_atom_of_its_element": {"Mo 4d": 0.81, "Ni 3d": 0.48, "Pd 4d": 0.38}}, "structure": {"cell": {"a": 7.033, "c": 4.261}, "sites": [["Mo", "2c", "1/3", "2/3", 0.25], ["Ni", "6h", 0.4887, 0.104, 0.25], ["Pd", "6h", 0.0534, 0.7997, 0.25]], "relaxed_in": "r²SCAN", "starting_structure": "a calculated one from the Alexandria database"}, "ground_state": {"method": "r²SCAN", "program": "our DFT code", "energy_above_hull_meV_per_atom": 66, "magnetic_order": "none"}, "notes_on_the_results": {"notes": ["Within 1.5 eV of the Fermi level the density of states, per eV and atom and averaged over about 0.1 eV, is highest (2.27) at −0.55 eV. Within 1.5 eV of the Fermi level it is lowest (0.34) at the upper end of that range."]}, "run_times": {"this_property": ["Our DFT code, r²SCAN single point with density of states (14 atoms, 288 k-points, 1,936-point k-mesh for the density of states): 79 s on 16 vCPUs (Intel Xeon)."]}}